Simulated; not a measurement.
{"film": "amorphous InGaZnO₄ (cooled at 3 K/ps)", "defect": "an oxygen vacancy", "method": "Plane-wave PAW DFT in VASP 6.6.1, with the potentials In_d, Ga_d_GW, Zn, O and H, at 450 eV, in a periodic amorphous cell of about 72 metal atoms, made self-consistent at the one k-point (¼, ¼, ¼). Each run begins with a rough one in PBEsol, which in a charged cell gives a BRMIX warning, as it starts from neutral atoms. Every run is a single point at a structure that r²SCAN relaxed in our DFT code, in a cell that a learned potential had quenched. A defect's structure is a minimum from a search about one site. It needn't be the lowest there, nor its charge the stable one. The cell has one defect for about 100 O, and a uniform background cancels any charge. Its O are matched to the perfect film's by the least movement, which also names any vacant site, and a distance from the defect is from the nearest of that site and its H. r²SCAN and LAK are meta-GGAs, and HSE06 is a screened hybrid. A hyperfine coupling, as ESR or ENDOR sees it, is between the cell's one unpaired electron and a nucleus, with the atoms at rest, scalar relativity and no spin–orbit coupling. It has an isotropic (Fermi contact) part and a dipolar one, and its principal values include both. The core's polarisation is included for O, and left out for the metals. The nuclear g-factors are 5.586 for ¹H, −0.758 for ¹⁷O, 1.231 for ¹¹⁵In, 1.344 for ⁶⁹Ga and 0.350 for ⁶⁷Zn, from PySCF's table. An atom's spin is that within its own sphere, so the atoms' spins add up to less than one, and H's small sphere holds only about 37% of a neutral H atom's. The spread is the share of the atoms over which the spin lies, by the participation ratio of their spins' sizes. The pattern's standard deviation is that in field of all the ESR lines together, resolved splittings included, from the couplings of all the cell's In, Ga and H, taken as those isotopes, over all directions, at a g of 2 and in a much greater field. It isn't one line's width, and where one nucleus gives most of it, ESR may see separate lines. In, Ga and Zn count as bonded to O within 2.65, 2.35 and 2.5 Å, and to H within 2.45, 2.2 and 2.25, and H to O within 1.3.", "film's_making": "The film is modelled by 8 cubic, periodic and stoichiometric cells of 168 atoms, with no surface and no hydrogen of their own. A learned potential cooled each from a melt, at 3 K/ps from 1,900 to 700 K, at no pressure. r²SCAN relaxed the cells to zero pressure, though a cube keeps a shear stress of about 1 GPa, and aged them: it put a vacancy (neutral, and +2) or a proton at each O, or a hydride beside each metal atom, relaxed, undid that and relaxed again, and kept any form that was over 0.04 eV lower with no O–O or metal–metal bond. A wider search can still find lower ones. A sputtered or ALD film isn't made so, and its structure may differ.", "known_errors": "Such a form is almost never the stable one, and many sites have none. Of about 2,100, 99% lay over the mean of the two neighbouring charges in HSE06, and a neutral H atom by 1.7 to 3.2 eV. In eight small radicals in r²SCAN, each element's largest principal values were on average within 3% of those of PySCF with all electrons. In another, whose spin lies in a p orbital of O, r²SCAN's isotropic part there was 50% too large, and HSE06's 4%. At a Zn with spin in its d shell, the core's term that is left out can exceed the isotropic coupling. In six defects' cells in r²SCAN, four k-points moved the largest isotropic coupling by at most 3%, though in three the gap closed, so a larger cell, which wasn't tried, might not hold the electron so. LAK's and HSE06's values are at r²SCAN's structure, and would differ at their own. No second code has repeated a film.", "lab_check": "Against the largest principal values at ten nuclei, of interstitial Zn in ZnSe, H in CaF₂, muonium in MgO and the radicals ZnH, GaO and InO, HSE06's median miss was 5%, with eight within 30%, which passes our bars of 15% and three quarters. r²SCAN's was 5%, and LAK's 6%. But the only Ga and In among them, in GaO and InO, were 46 and 68% too small in HSE06, 30 and 44% in r²SCAN, and 10 and 12% in LAK. We found no measured coupling of a vacancy, or in a film.", "series": "Hyperfine couplings: oxygen vacancies in amorphous InGaZnO₄ (cooled at 3 K/ps)", "cell": {"name": "cell 3, site 85", "atoms_with_no_defect": "In24 Ga24 Zn24 O96", "side_Å": 12.85, "film's_density_g/cm³": 5.88}, "charge": "+1", "metals_about_the_vacant_site_in_the_perfect_film": "Ga2Zn2", "atoms_within_4_Å_of_the_defect_or_described_below,_by_their_numbers_in_this_cell,_xyz_in_Å": "the vacant site: 0.00 0.00 0.00; Ga 40: 0.01 -1.78 0.24; Zn 50: -1.16 0.27 -1.61; Zn 59: 1.58 1.17 -1.24; O 138: -1.48 1.62 0.94; Ga 25: -1.13 0.30 2.15; O 85: -1.25 -1.49 1.59; O 90: 1.72 -1.89 1.04; O 102: 0.29 1.24 -2.60; O 157: -2.84 0.14 -0.72; O 82: -0.19 -3.03 -1.03; O 151: 0.41 0.37 3.16; O 117: 3.12 0.09 -0.83; O 129: 2.15 2.80 -0.43; O 153: -1.20 -1.00 -3.20; Ga 39: 3.27 -1.53 0.04; Zn 66: -3.37 -1.48 0.12; Zn 70: -0.78 3.27 1.58; Ga 38: -3.20 1.89 0.07; O 163: -2.35 2.90 -1.26; O 135: 3.18 1.12 2.09; O 97: 1.38 -1.71 -3.33; Ga 41: 0.31 2.87 -3.54; Ga 46: 0.18 -4.88 -0.93", "electrons": "one more than O²⁻, OH⁻, H⁻ and H₂ need", "spin's_spread": {"r²SCAN": 0.05, "LAK": 0.051, "HSE06": 0.043}, "atom_with_the_most_spin_in_its_sphere": {"r²SCAN": "Ga 40", "LAK": "Ga 40", "HSE06": "Ga 40"}, "nuclei,_which_are_any_H_and_the_atoms_with_the_most_spin_or_contact_density": [{"nucleus": "⁶⁹Ga of atom 40", "neighbours": "O at 1.79, 1.88 and 1.89 Å; nearest metal Zn at 2.99 Å", "from_the_defect_Å": 1.79, "in_the_perfect_film": "O at 1.79, 1.86, 1.88 and 1.89 Å; nearest metal Ga at 2.80 Å", "moved_from_there_Å": 0.15, "spin_in_s,_p_and_d": {"r²SCAN": "0.069 0.089 0.013", "LAK": "0.070 0.088 0.012", "HSE06": "0.072 0.093 0.015"}, "isotropic_coupling_MHz": {"r²SCAN": 1327, "LAK": 1353, "HSE06": 1351}, "principal_values_MHz": {"r²SCAN": [1265, 1269, 1448], "LAK": [1287, 1290, 1482], "HSE06": [1286, 1289, 1477]}}, {"nucleus": "⁶⁷Zn of atom 50", "neighbours": "O at 1.91, 2.00 and 2.03 Å; nearest metal Zn at 2.90 Å", "from_the_defect_Å": 2.0, "in_the_perfect_film": "O at 1.93, 2.03, 2.04 and 2.05 Å; nearest metal Zn at 2.76 Å", "moved_from_there_Å": 0.05, "spin_in_s,_p_and_d": {"r²SCAN": "0.018 0.028 0.018", "LAK": "0.016 0.028 0.019", "HSE06": "0.020 0.030 0.016"}, "isotropic_coupling_MHz": {"r²SCAN": 77.8, "LAK": 67.2, "HSE06": 83.3}, "principal_values_MHz": {"r²SCAN": [68.7, 73.6, 91.1], "LAK": [57.5, 62.5, 81.6], "HSE06": [74.4, 78.7, 96.9]}}, {"nucleus": "¹⁷O of atom 82", "neighbours_(and_how_many_O_each_metal_has)": "Ga at 1.79 Å (3 O), Ga at 1.88 Å (5 O), In at 2.26 Å (6 O)", "from_the_defect_Å": 3.21, "in_the_perfect_film": "Ga at 1.79 Å (4 O), Ga at 1.89 Å (5 O), In at 2.25 Å (6 O)", "moved_from_there_Å": 0.18, "spin_in_s,_p_and_d": {"r²SCAN": "0.006 0.048 0.000", "LAK": "0.006 0.052 0.000", "HSE06": "0.006 0.046 0.000"}, "isotropic_coupling_MHz": {"r²SCAN": -49.8, "LAK": -52.3, "HSE06": -49.5}, "principal_values_MHz": {"r²SCAN": [-39.6, -40.0, -69.7], "LAK": [-42.4, -42.7, -71.9], "HSE06": [-39.4, -40.0, -69.0]}}, {"nucleus": "¹⁷O of atom 85", "neighbours_(and_how_many_O_each_metal_has)": "Ga at 1.88 Å (3 O), Ga at 1.88 Å (4 O), Zn at 2.09 Å (4 O)", "from_the_defect_Å": 2.52, "in_the_perfect_film": "Ga at 1.86 Å (4 O), Ga at 1.91 Å (5 O), Zn at 2.00 Å (4 O)", "moved_from_there_Å": 0.2, "spin_in_s,_p_and_d": {"r²SCAN": "0.005 0.048 0.000", "LAK": "0.005 0.050 0.000", "HSE06": "0.005 0.047 0.000"}, "isotropic_coupling_MHz": {"r²SCAN": -45.1, "LAK": -46.4, "HSE06": -45.6}, "principal_values_MHz": {"r²SCAN": [-35.3, -35.5, -64.6], "LAK": [-36.7, -37.0, -65.4], "HSE06": [-35.5, -36.0, -65.4]}}, {"nucleus": "⁶⁹Ga of atom 46", "neighbours": "O at 1.87, 1.88, 1.89, 1.96 and 1.98 Å; nearest metal Zn at 2.82 Å", "from_the_defect_Å": 4.97, "in_the_perfect_film": "O at 1.86, 1.89, 1.90, 1.93 and 1.98 Å; nearest metal Zn at 2.82 Å", "moved_from_there_Å": 0.14, "spin_in_s,_p_and_d": {"r²SCAN": "0.003 0.004 0.002", "LAK": "0.003 0.005 0.002", "HSE06": "0.003 0.004 0.002"}, "isotropic_coupling_MHz": {"r²SCAN": 62.7, "LAK": 59.4, "HSE06": 58.8}, "principal_values_MHz": {"r²SCAN": [58.7, 59.6, 69.9], "LAK": [55.3, 55.9, 67.0], "HSE06": [55.0, 55.5, 65.8]}}, {"nucleus": "⁶⁹Ga of atom 41", "neighbours": "O at 1.83, 1.87, 1.88 and 1.91 Å; nearest metal Zn at 2.98 Å", "from_the_defect_Å": 4.57, "in_the_perfect_film": "O at 1.81, 1.84, 1.86 and 1.95 Å; nearest metal Zn at 2.99 Å", "moved_from_there_Å": 0.12, "spin_in_s,_p_and_d": {"r²SCAN": "0.003 0.003 0.001", "LAK": "0.003 0.003 0.001", "HSE06": "0.003 0.003 0.001"}, "isotropic_coupling_MHz": {"r²SCAN": 64.4, "LAK": 57.2, "HSE06": 56.7}, "principal_values_MHz": {"r²SCAN": [62.0, 62.2, 68.9], "LAK": [54.7, 54.9, 61.9], "HSE06": [54.4, 54.6, 61.2]}}], "ESR_pattern's_standard_deviation_mT": {"whole": {"r²SCAN": 53.5, "LAK": 54.4, "HSE06": 54.3}, "without_the_nucleus_that_adds_most": {"r²SCAN": 6.5, "LAK": 5.3, "HSE06": 5.1}}, "run_times": ["r²SCAN single point with spin, and hyperfine couplings, in VASP (167 atoms): 1,292 s on 16 vCPUs (Intel Xeon).", "LAK single point with spin, and hyperfine couplings, in VASP (167 atoms): 2,921 s on 16 vCPUs (AMD EPYC).", "HSE06 single point with spin, and hyperfine couplings, in VASP (167 atoms): 3,963 s on 32 vCPUs (AMD EPYC)."]}